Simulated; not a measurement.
{"material": "amorphous SiO₂/largely crystalline HfO₂ with an oxide layer of 75% Sn and 25% Ag", "family": "dipole layers between amorphous silica and largely crystalline hafnia", "design": {"dopant": "Sn", "codopant": "Ag", "share": 25}, "added_cations_1e14_per_cm2": {"Ag": 1.81, "Sn": 5.44}, "method": "Learned potentials made this structure. NEP89 quenched the two films, and PET-MAD relaxed them, and then, with every mass set to 25 u, melted the middle of the stack at 5000 K, held it at 3200 K for 4.5 ps, cooled it to 1400 K in 9 ps and then to 100 K, and relaxed it. r²SCAN at 500 eV (PAW, Γ point, dipole correction) then relaxed it for up to 12 steps, towards 0.12 eV/Å. Atoms tagged 0 stayed where the potentials put them, and those tagged 2 moved as one body. The undoped stacks' and crystalline oxides' values were calculated beforehand in the DFT code, with the same PAW files. A threshold shift is the vacuum step of a blank, which is the same stack with a layer of HfO₂, less this stack's.", "check_against_measurements": "This method missed its check: for six elements, differences between mean shifts were 0.32 V off, where 0.25 was allowed and predicting no change gives 0.44. That supports a large change's direction, and not its size. The other quantities are unchecked. No measured shift was compared for Ag. No measured shift was compared for Sn.", "limits": "There is no silicon channel, gate metal or fixed charge, and the layer was put at the interface by hand. The potentials have no explicit long-range electrostatics. PET-MAD's energies favour large dipoles more than r²SCAN's do, so it probably exaggerates differences between layers. The slab's free faces can set its gap. The melt's height is fixed by an assumed volume for each oxide, which the added thickness mostly repeats.", "note": "This is one small glass. Its step scatters from glass to glass by 0.6 to 1.2 V, depending on the layer, so only the mean of many is a prediction. A state's shares are as the DFT code divides it among the atoms, and another division would give other shares.", "zero_of_the_shifts": "The blank only adds HfO₂ to HfO₂, which should shift nothing, yet its vacuum step lies 0.26 ± 0.05 V from that of the stack with no layer, for an unknown cause. So the zero of these shifts is unsure by about that much, and those from the blank were mostly more negative than the measured ones. This layer's mean shift is negative from the blank and positive from the stack with no layer, so the calculation doesn't show which way it moves a threshold.", "threshold_shift_of_all_cells_V": {"mean": -0.268, "standard_error": 0.071, "cells": 116, "mean_from_the_stack_with_no_layer": 0.018}, "r2SCAN": {"vacuum_step_hafnia_less_silica_eV": -1.387, "slab_gap_eV": 2.288, "highest_filled_state_shares": {"Si": 0.0, "O": 0.35, "Hf": 0.01, "Ag": 0.63, "Sn": 0.01}, "lowest_empty_state_shares": {"Si": 0.02, "O": 0.57, "Hf": 0.07, "Ag": 0.07, "Sn": 0.28}, "threshold_shift_V": -0.005, "largest_force_left_eV_per_angstrom": 0.263, "dopants": {"Ag": {"effective_coordination_number": 2.97, "oxygen_bond_angstrom": 2.299, "share_of_its_oxygens_on_Si": 0.17, "share_of_its_oxygens_on_Hf": 0.83}, "Sn": {"effective_coordination_number": 4.9, "oxygen_bond_angstrom": 2.019, "share_of_its_oxygens_on_Si": 0.21, "share_of_its_oxygens_on_Hf": 0.71}}, "Si_O_Si_bridges": 44, "oxygens_on_one_Si": 8, "O_O_bonds": 0}, "structure_from_the_learned_potentials": {"cell_angstrom": [10.5, 10.5, 29.0], "elements": "Si O O O O O O O O O Si Si O Si O O O O O Si O O Si Si Si O O Si O O O O O Si Si Si Si O O O Si O Si O O Si O Si O O O O O O O Si Si O O Si O Si Si O O Si O O O O O Si Hf Hf O Hf Hf O O O Hf O Hf O O O O O O O O O O O Hf Hf O O O O O O O O O O O Hf O O O Hf O Hf Hf O Hf O O Hf O Hf Hf O O Hf O O Hf O O Hf Hf O Hf O O O Hf O Hf O O Hf O Ag O Ag Sn O O O Sn O O Sn O O Sn O O O Sn Sn O", "tags": "010010000000111110100001100110100011110101010110101010110010011000011110111212122212222222211122112221121221121212111212122211122111212111121221111111111111111111111", "positions_angstrom": [[1.001, 0.464, 6.187], [0.57, 9.248, 10.006], [0.733, 9.462, 5.561], [10.414, 1.648, 5.846], [3.048, 8.961, 12.228], [9.079, 9.995, 8.524], [3.467, 5.588, 7.4], [7.79, 6.24, 5.199], [2.524, 7.428, 5.574], [0.857, 7.606, 7.512], [3.625, 1.691, 6.651], [9.263, 5.832, 5.782], [10.123, 2.516, 14.644], [4.42, 9.524, 11.633], [6.928, 1.507, 12.495], [6.41, 3.904, 11.508], [7.221, 6.483, 11.563], [1.061, 4.887, 7.749], [9.972, 10.082, 13.265], [0.24, 6.236, 8.142], [2.949, 3.075, 7.138], [9.174, 3.035, 7.879], [0.988, 7.881, 5.91], [7.648, 4.952, 11.265], [1.513, 2.649, 10.622], [4.939, 6.402, 5.251], [7.831, 2.153, 5.821], [10.043, 8.476, 13.354], [10.374, 6.592, 9.656], [4.55, 7.909, 7.331], [5.27, 1.831, 10.237], [6.599, 3.22, 7.879], [0.977, 0.293, 7.793], [2.572, 4.368, 8.012], [6.584, 2.314, 11.133], [0.1, 0.05, 9.125], [0.334, 7.772, 10.637], [7.503, 8.932, 10.349], [10.41, 6.859, 5.189], [5.576, 8.462, 11.991], [3.802, 6.824, 6.366], [7.83, 2.271, 10.059], [9.294, 2.764, 6.255], [8.015, 4.79, 9.663], [5.089, 1.95, 5.983], [6.529, 7.745, 10.892], [0.536, 1.428, 9.979], [7.906, 3.385, 8.856], [0.701, 3.527, 11.698], [3.947, 0.714, 7.884], [4.575, 0.378, 12.499], [9.305, 6.053, 7.406], [9.792, 7.887, 11.872], [6.349, 5.993, 7.361], [2.331, 3.64, 9.526], [3.361, 1.456, 12.897], [7.565, 9.588, 8.855], [6.233, 4.165, 5.424], [1.683, 7.097, 11.258], [6.339, 5.727, 5.754], [6.504, 0.295, 8.629], [4.994, 0.62, 9.163], [2.338, 7.591, 12.632], [2.498, 0.951, 5.739], [7.126, 8.416, 7.836], [6.422, 2.822, 6.292], [9.533, 4.225, 5.53], [8.823, 4.664, 12.29], [5.638, 7.197, 9.646], [2.684, 1.905, 11.516], [4.401, 9.882, 10.061], [5.906, 7.376, 8.066], [1.753, 3.311, 19.692], [0.077, 0.452, 18.049], [3.186, 8.224, 15.862], [8.794, 7.102, 23.382], [1.397, 8.147, 19.672], [1.79, 8.356, 21.798], [0.499, 6.389, 16.42], [1.794, 0.381, 21.992], [3.543, 9.768, 22.281], [5.293, 8.356, 21.8], [8.778, 5.455, 19.601], [0.046, 5.952, 23.805], [3.543, 3.145, 23.752], [8.793, 5.629, 21.996], [0.043, 8.392, 23.754], [5.292, 3.105, 21.796], [7.039, 3.144, 23.752], [7.043, 8.394, 23.757], [3.544, 0.705, 23.806], [9.138, 7.858, 14.495], [5.012, 4.032, 17.96], [6.98, 9.58, 20.161], [3.544, 4.517, 22.281], [0.043, 9.767, 22.284], [3.527, 4.491, 20.112], [1.321, 4.536, 14.712], [0.044, 3.144, 23.75], [7.042, 0.705, 23.811], [1.794, 3.107, 21.796], [3.754, 9.366, 20.061], [10.113, 7.11, 19.743], [3.544, 5.954, 23.808], [6.75, 6.727, 15.919], [8.792, 8.356, 21.8], [5.295, 0.38, 21.992], [0.043, 4.086, 16.508], [3.578, 2.085, 19.956], [5.292, 5.631, 21.993], [4.852, 10.114, 15.067], [7.043, 9.767, 22.286], [7.772, 0.18, 15.299], [1.795, 7.101, 23.38], [5.381, 3.073, 19.637], [1.776, 9.577, 18.255], [5.587, 8.24, 19.698], [8.792, 0.38, 21.997], [9.033, 5.082, 17.666], [5.294, 1.852, 23.38], [5.684, 1.283, 18.766], [8.793, 1.852, 23.381], [5.293, 7.102, 23.382], [7.042, 5.955, 23.806], [0.017, 4.344, 20.139], [3.314, 0.484, 18.854], [6.241, 2.034, 16.009], [0.044, 0.704, 23.806], [1.794, 1.854, 23.379], [9.216, 4.876, 15.098], [8.559, 0.126, 18.211], [2.822, 10.239, 15.573], [7.042, 4.518, 22.281], [7.095, 4.284, 20.108], [0.044, 4.517, 22.28], [2.33, 6.706, 18.93], [10.179, 2.291, 17.319], [10.396, 9.716, 20.012], [8.694, 8.672, 19.434], [1.796, 5.632, 21.989], [8.842, 6.755, 16.112], [3.539, 8.395, 23.751], [8.792, 3.106, 21.797], [5.975, 1.054, 14.247], [3.118, 6.519, 13.513], [4.079, 3.808, 15.309], [1.403, 1.426, 19.188], [6.754, 4.282, 16.321], [2.075, 6.448, 15.248], [1.126, 8.008, 13.729], [0.575, 10.43, 16.088], [7.365, 7.048, 19.682], [9.668, 0.643, 14.87], [4.903, 6.918, 18.323], [3.757, 5.789, 16.198], [6.805, 0.507, 17.268], [3.341, 0.96, 16.954], [2.342, 0.76, 13.935], [5.094, 7.664, 16.427], [4.403, 2.382, 13.754], [1.857, 4.125, 17.803], [5.763, 9.233, 17.666], [3.545, 5.368, 18.202], [10.286, 4.066, 13.39], [8.888, 8.101, 17.545]]}, "structure_after_r2SCAN": {"cell_angstrom": [10.5, 10.5, 29.0], "elements": "Si O O O O O O O O O Si Si O Si O O O O O Si O O Si Si Si O O Si O O O O O Si Si Si Si O O O Si O Si O O Si O Si O O O O O O O Si Si O O Si O Si Si O O Si O O O O O Si Hf Hf O Hf Hf O O O Hf O Hf O O O O O O O O O O O Hf Hf O O O O O O O O O O O Hf O O O Hf O Hf Hf O Hf O O Hf O Hf Hf O O Hf O O Hf O O Hf Hf O Hf O O O Hf O Hf O O Hf O Ag O Ag Sn O O O Sn O O Sn O O Sn O O O Sn Sn O", "tags": "010010000000111110100001100110100011110101010110101010110010011000011110111212122212222222211122112221121221121212111212122211122111212111121221111111111111111111111", "positions_angstrom": [[1.001, 0.464, 6.187], [0.562, 9.274, 9.978], [0.733, 9.462, 5.561], [10.414, 1.648, 5.846], [2.931, 9.066, 11.974], [9.079, 9.995, 8.524], [3.467, 5.588, 7.4], [7.79, 6.24, 5.199], [2.524, 7.428, 5.574], [0.857, 7.606, 7.512], [3.625, 1.691, 6.651], [9.263, 5.832, 5.782], [10.048, 2.681, 14.427], [4.389, 9.561, 11.584], [6.88, 1.54, 12.431], [6.294, 3.939, 11.427], [7.171, 6.503, 11.563], [1.061, 4.887, 7.749], [9.978, 10.267, 12.962], [0.24, 6.236, 8.142], [2.949, 3.075, 7.138], [9.174, 3.035, 7.879], [0.988, 7.881, 5.91], [7.548, 4.972, 11.211], [1.463, 2.699, 10.601], [4.939, 6.402, 5.251], [7.831, 2.153, 5.821], [10.015, 8.667, 13.182], [10.292, 6.601, 9.626], [4.55, 7.909, 7.331], [5.218, 1.855, 10.198], [6.599, 3.22, 7.879], [0.977, 0.293, 7.793], [2.572, 4.368, 8.012], [6.52, 2.356, 11.081], [0.086, 0.081, 9.116], [0.277, 7.795, 10.565], [7.462, 8.948, 10.353], [10.41, 6.859, 5.189], [5.507, 8.475, 11.984], [3.802, 6.824, 6.366], [7.802, 2.289, 10.059], [9.294, 2.764, 6.255], [7.967, 4.81, 9.628], [5.089, 1.95, 5.983], [6.477, 7.766, 10.892], [0.482, 1.475, 9.953], [7.906, 3.385, 8.856], [0.655, 3.662, 11.606], [3.947, 0.714, 7.884], [4.492, 0.393, 12.495], [9.305, 6.053, 7.406], [9.722, 7.922, 11.785], [6.349, 5.993, 7.361], [2.342, 3.646, 9.52], [3.231, 1.42, 12.913], [7.565, 9.588, 8.855], [6.233, 4.165, 5.424], [1.61, 7.092, 11.177], [6.339, 5.727, 5.754], [6.504, 0.295, 8.629], [5.0, 0.632, 9.136], [2.285, 7.712, 12.485], [2.498, 0.951, 5.739], [7.126, 8.416, 7.836], [6.422, 2.822, 6.292], [9.533, 4.225, 5.53], [8.68, 4.572, 12.233], [5.615, 7.196, 9.639], [2.559, 1.911, 11.546], [4.449, 9.886, 10.018], [5.906, 7.376, 8.066], [1.792, 3.716, 19.454], [0.008, 0.933, 17.896], [3.132, 8.462, 15.708], [8.787, 7.553, 23.135], [1.433, 8.594, 19.412], [1.783, 8.807, 21.551], [0.483, 6.746, 16.245], [1.787, 0.832, 21.746], [3.536, 10.219, 22.035], [5.286, 8.807, 21.553], [8.8, 5.882, 19.408], [0.039, 6.403, 23.559], [3.536, 3.596, 23.506], [8.786, 6.08, 21.749], [0.036, 8.843, 23.508], [5.284, 3.557, 21.55], [7.032, 3.595, 23.505], [7.036, 8.846, 23.51], [3.537, 1.156, 23.559], [9.088, 8.231, 14.374], [5.082, 4.477, 17.755], [6.955, 9.992, 19.939], [3.536, 4.968, 22.034], [0.036, 10.218, 22.037], [3.551, 4.936, 19.863], [1.253, 4.789, 14.572], [0.037, 3.595, 23.504], [7.035, 1.156, 23.564], [1.787, 3.558, 21.55], [3.668, 9.806, 19.808], [10.142, 7.566, 19.529], [3.537, 6.405, 23.562], [6.731, 7.072, 15.724], [8.785, 8.807, 21.553], [5.288, 0.832, 21.745], [0.041, 4.532, 16.419], [3.605, 2.545, 19.702], [5.285, 6.082, 21.746], [5.265, 9.888, 14.909], [7.036, 10.218, 22.039], [7.75, 0.42, 15.171], [1.788, 7.552, 23.133], [5.406, 3.528, 19.411], [1.756, 9.97, 17.854], [5.604, 8.605, 19.456], [8.785, 0.831, 21.75], [9.017, 5.506, 17.485], [5.287, 2.303, 23.133], [5.64, 1.701, 18.559], [8.786, 2.304, 23.134], [5.286, 7.553, 23.135], [7.034, 6.406, 23.559], [0.027, 4.782, 19.901], [3.436, 0.927, 18.597], [6.174, 2.26, 15.797], [0.037, 1.156, 23.56], [1.787, 2.305, 23.133], [9.191, 5.179, 14.937], [8.525, 0.558, 18.081], [2.334, 10.302, 15.751], [7.035, 4.969, 22.034], [7.108, 4.731, 19.884], [0.037, 4.969, 22.034], [2.389, 7.143, 18.742], [10.156, 2.77, 17.268], [10.424, 10.178, 19.753], [8.687, 9.1, 19.233], [1.789, 6.083, 21.743], [8.755, 7.092, 15.956], [3.532, 8.846, 23.505], [8.785, 3.557, 21.551], [5.911, 1.091, 14.138], [3.122, 6.71, 13.374], [3.982, 4.064, 14.944], [1.516, 1.814, 18.897], [6.642, 4.607, 15.924], [2.073, 6.684, 15.093], [1.079, 8.174, 13.574], [0.3, 10.764, 15.95], [7.345, 7.468, 19.488], [9.536, 0.844, 14.515], [4.891, 7.406, 17.957], [3.702, 5.933, 15.937], [6.805, 0.883, 17.122], [3.488, 1.053, 16.619], [2.248, 0.673, 13.944], [5.218, 8.285, 16.101], [4.261, 2.375, 13.742], [1.87, 4.551, 17.603], [5.824, 9.652, 17.574], [3.597, 5.808, 17.933], [10.24, 4.265, 13.285], [8.81, 8.473, 17.36]]}, "run_times": ["melt and quench of 2 cells with the learned potential PET-MAD, 64 runs (165 atoms): 2,189 to 5,012 s each on 4 vCPUs (AMD EPYC, Intel Xeon).", "r²SCAN relaxation, 127 runs (165 atoms): 136 to 1,533 s each on 16 vCPUs (AMD EPYC, Intel Xeon).", "HSE06 single point, 4 runs (165 atoms): 758 to 1,166 s each on 16 vCPUs (Intel Xeon)."]}